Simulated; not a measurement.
{"property": "adsorption energy", "adsorbate": "SiH2I2", "adsorbate_name": "diiodosilane", "adsorbate_formula": "H2I2Si", "surface": "TiN(111), with a full layer of NH in the places of the next N", "series": ["Adsorption of the disubstituted silanes, SiH2X2, on TiN(111), with a full layer of NH in the places of the next N, changing the group X", "Adsorption of SiH2I2 on NHx-ended nitrides, changing the nitride", "Adsorption of SiH2I2 on TiN(111), changing how the surface is ended"], "definition": "The energy of the slab with one adsorbate, less those of the relaxed clean slab and the free adsorbate, so that a negative one means binding. It has no zero-point, thermal or spin–orbit term.", "method": "Plane-wave PAW DFT, with a dipole correction and Gaussian smearing of 0.2 eV, extrapolated to none. r²SCAN+rVV10 relaxed the slabs at a cutoff of 570 eV with a shifted 2×2 mesh, and their energies are single points with a shifted 3×3 mesh. rev-vdW-DF2 and vdW-DF2 each relaxed the lowest structure and its references again, with no search of its own (so a looser form may be lower in it) and with the slab scaled to its own lattice, at 510 eV (570 for vdW-DF2). The free adsorbate is in a box, at Γ with 0.01 eV of smearing. The DFT code's cutoffs are the middle of a smooth edge, and its single points have its search for lower electronic states. The slab's runs have no spin.", "slab": "The slab was cut from the bulk crystal, with 7 atomic layers, of which 4 are Ti. The lowest 3 are held at the bulk's places. A held layer of O covers its back. Its cell has 48 Ti, 48 N, 12 H and 12 O, and one adsorbate on one side, which is 1.08 per nm².", "search": "The learned potential PET-MAD with D3 and another learned potential proposed poses from 208 starts and 48 further moves. DFT took a few steps in 11 trials, and went on to relax 5. The search was for the whole molecule, and didn't look for its reactions, whose products may lie much lower. Starts were put in contact, so a barrier may lie between the gas and a structure here.", "known_errors": "This sort of face wasn't checked against measurements. On others r²SCAN+rVV10 mostly bound small adsorbates too strongly, with mean errors of 23% for atoms, radicals and CO on bare metals, 31% for other molecules there and 41% on bare conducting compounds. Against the RPA on its own structures, on Cu, Ru, Mo and TiN, r²SCAN+rVV10 bound molecules more strongly by 0.42 eV on average (44%, in 38 cases), and atoms and radicals by 0.45 eV (12%, in 17). rev-vdW-DF2 did so by 21% and 13%. In 70 random cases, two searches that were at least as thorough as this one differed by over 0.05 eV in five (by up to 1.2 eV, or about 50%), and in a sixth only one of them found a minimum with the molecule whole. So a lower structure is missed in a few per cent or more. In 25 cases, 1.3 to 2 times the area moved the energy by 0.02 eV on average (1%), and 0.19 at most. On ten metallic faces two more held layers moved CO's and O's energies by 0.06 eV on average (2%), and by 0.13 at most.", "notes": ["The full, ordered layer is an idealised ending."], "adsorption_energy_eV": {"r²SCAN+rVV10": -0.47, "rev-vdW-DF2": -0.43, "vdW-DF2": -0.46}, "agreement": "The 3 functionals agree on the sign. They span 0.04 eV, or 9% of r²SCAN+rVV10's value.", "lower_product_from_another_start": {"about": "So in r²SCAN+rVV10 the whole adsorbate is at best metastable. The barrier to this wasn't calculated and may be high, and other products may lie lower.", "binding": "It is split into SiH2 (bonded to the surface's N) and 2 × I (with no bond to the surface). Within the adsorbate 2 I–Si bonds opened.", "energy_from_the_same_zero_eV": {"r²SCAN+rVV10": -0.99, "rev-vdW-DF2": -0.93, "vdW-DF2": -0.33}}, "in_r²SCAN+rVV10": {"geometry": {"about": "A bond here is a distance within 0.4 Å of the sum of two covalent radii, or 0.3 Å with H.", "binding": "No atom of it is within bonding distance of the surface, and it has no ordinary hydrogen bond.", "pair_that_comes_nearest_to_a_bond_ang": {"adsorbate I to surface H": 2.97}, "height_of_its_lowest_I_over_the_outermost_N_ang": 3.63, "its_most_changed_bonds_free_and_adsorbed_ang": {"I–Si": [[2.435, 2.449], [2.435, 2.446]], "Si–H": [[1.475, 1.479], [1.475, 1.477]]}, "largest_move_in_the_slab_but_for_H_ang": {"Ti": 0.01}, "shortest_distance_to_its_periodic_images_ang": 6.63}, "parts_of_the_energy_eV": {"straining_the_slab": 0.01, "straining_the_adsorbate": 0.0, "joining_the_two_in_those_shapes": -0.48}, "rVV10's_term_within_the_whole_eV": -0.35, "bader_charges_e": {"net_on_the_adsorbate's_atoms": 0.01}, "dipole_of_the_free_adsorbate_debye": 0.78, "work_function_clean_and_covered_eV": [2.49, 2.62], "vibrations": {"about": "Harmonic and unscaled. The slab is fixed. Modes against the surface are rough, and those under 100 cm⁻¹ aren't listed.", "free_per_cm": [2261, 2242, 929, 792, 664, 497, 395, 326], "adsorbed_per_cm": [2252, 2222, 906, 781, 663, 487, 380, 306], "change_of_zero_point_energy_on_adsorption_eV": 0.0}, "other_relaxed_structures": [{"binding": "No atom of it is within bonding distance of the surface. It accepts 2 hydrogen bonds.", "energy_from_the_same_zero_eV": -0.45}], "structure": {"about": "In Å, from the slab's nearest atom, with z along the outward normal.", "cell_ang": [[10.347, 0.0, 0.0], [-5.174, 8.961, 0.0], [0.0, 0.0, 31.0]], "adsorbate": ["Si 0.05 -1.41 2.69", "H -0.70 -1.57 3.95", "H -0.80 -1.57 1.50", "I 1.79 -3.13 2.63", "I 0.99 0.85 2.67"], "nearest_atoms_of_the_slab": ["H 0.00 0.00 0.00", "H 0.02 -3.16 0.01", "H -2.64 -1.59 0.01", "N -0.01 -0.08 -1.01", "N -0.01 -3.08 -1.00", "N -2.60 -1.58 -1.00", "H 2.56 -4.58 0.01", "H 2.56 1.38 0.01", "H 2.60 -1.60 0.02", "H -0.01 2.87 0.01", "H -2.60 1.40 0.02", "H -2.60 -4.58 0.02"]}}, "as_the_other_functionals_relaxed_it": {"rev-vdW-DF2": {"lattice_longer_by_percent": 0.1, "distance_from_its_I_to_H_ang": 2.97}, "vdW-DF2": {"lattice_longer_by_percent": 2.5, "distance_from_its_I_to_H_ang": 3.08}}, "orbital_levels_from_the_vacuum_eV": {"about": "An empty level within 1.2 eV of the vacuum is left out.", "r²SCAN+rVV10": {"free_adsorbate": {"highest_filled": -6.93, "lowest_empty": -2.03}}}, "runs_below": "They are those on the slab with its adsorbate, and any that ran out of memory. The references' had like inputs, and are left out with their warnings. The first steps were stopped after six on purpose, which the DFT code can call a failure.", "run_times": ["relaxations with a learned potential, and not DFT (125 atoms): 22 s on one shared H100.", "search for poses with the learned potential PET-MAD-S 1.6.0 and D3 (125 atoms): 1,761 s on 16 vCPUs (AMD EPYC).", "r²SCAN+rVV10 first steps from several poses in the DFT code, 4 runs (125 atoms): 203 to 1,211 s each on 8 vCPUs (AMD EPYC).", "r²SCAN+rVV10 relaxation, 3 runs (125 atoms): 145 to 312 s each on 8 vCPUs (AMD EPYC).", "r²SCAN+rVV10 forces at displaced structures, for vibrations, in the DFT code (125 atoms): 2,888 s on 8 vCPUs (AMD EPYC).", "run in the DFT code that needed more memory, 2 runs: 398 to 1,034 s each on 8 vCPUs (AMD EPYC).", "r²SCAN+rVV10 single point (125 atoms): 469 s on 16 vCPUs (AMD EPYC).", "r²SCAN+rVV10 single point, 4 runs (125 atoms): 704 to 798 s each on 8 vCPUs (AMD EPYC).", "rev-vdW-DF2 relaxation, 2 runs (125 atoms): 313 to 589 s each on 8 vCPUs (AMD EPYC, Intel Xeon).", "rev-vdW-DF2 single point, 2 runs (125 atoms): 145 to 148 s each on 8 vCPUs (AMD EPYC).", "vdW-DF2 relaxation, 2 runs (125 atoms): 272 to 346 s each on 8 vCPUs (AMD EPYC, Intel Xeon).", "vdW-DF2 single point, 2 runs (125 atoms): 118 to 141 s each on 16 vCPUs (AMD EPYC)."]}